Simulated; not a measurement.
{"formula": "Ba8AgAu2", "space_group": "C2/m", "property": "plasma frequency and Fermi velocity", "method": {"name": "r²SCAN", "program": "The DFT code and BoltzTraP2 26.3.1", "known_error": "In our tests on 28 metals, its plasma frequencies missed the measured ones by 13% in the median and were mostly too high, most of all in the magnets Fe and FeSn, at 1.7 and 2.6 times the measured."}, "notes": ["BoltzTraP2 interpolated the bands from 321 irreducible k-points. The sums over the Fermi surface are at 300 K, without spin–orbit coupling. The plasma frequency is Drude's, unscreened. All electrons are taken to have one mean free path λ, which isn't calculated. Correlations that make electrons heavier are left out.", "These are the figures of the magnetic order that is given, and can change much with that order.", "The remaining notes are on the crystal's structure and ground state.", "r²SCAN can give a metal moments that are too large, or that the real one lacks, and can choose the wrong order."], "caution": "The crystal's structure or ground state is in some doubt; see the notes after the results.", "structure": {"cell": {"a": 21.988, "b": 5.62, "c": 8.048, "beta": 99.57}, "sites": [["Ba", "4i", 0.0855, 0, 0.4102], ["Ba", "4i", 0.1698, 0, 0.9636], ["Ba", "4i", 0.285, 0, 0.6525], ["Ba", "4i", 0.45, 0, 0.1964], ["Ag", "2a", 0, 0, 0], ["Au", "4i", 0.2976, 0, 0.2531]], "relaxed_in": "r²SCAN", "starting_structure": "a calculated one from the Alexandria database"}, "values": {"plasma_frequency_eV": 1.57, "rms_fermi_velocity_1e5_m_per_s": 2.1, "resistivity_times_mean_free_path_1e-16_ohm_m2": 44.3, "lowest_plasma_frequency_eV": 1.13, "highest_plasma_frequency_eV": 2.15, "resistivity_times_mean_free_path_along_best_axis_1e-16_ohm_m2": 24.9, "resistivity_times_mean_free_path_along_worst_axis_1e-16_ohm_m2": 80.3, "spin_polarisation_of_current_percent": 5}, "ground_state": {"method": "r²SCAN", "program": "dft", "energy_above_hull_meV_per_atom": 66, "magnetic_order": "ferromagnetic", "kind_of_order_is_decided_in_this_method": false}, "notes_on_the_results": {"notes": ["The plasma frequency is 2.15 eV along b, 1.24 at 5° from c and 1.13 at 5° from the normal to the bc plane, with a root mean square of 1.57.", "The resistivity times λ is 24.9 × 10⁻¹⁶ Ω m² along b, 66.6 at 4° from c and 80.3 at 4° from the normal to the bc plane, with a harmonic mean of 44.3.", "The mean plasma frequency is 1.14 eV for the majority spin and 1.09 eV for the minority spin, which add in squares. In these sums the two spins have 0.53 and 0.43 states per eV and atom, with root-mean-square velocities of 2.05 and 2.16 × 10⁵ m/s. With one relaxation time, the current's spin polarisation is 5%, in favour of the majority spin.", "The remaining notes are on the crystal's structure and ground state.", "In its magnetic order, a distortion shifts atoms by up to 0.07 Å, which is averaged out in the structure that is given."]}, "run_times": {"this_property": ["r²SCAN single point with band energies, 5 runs (11 atoms, 200 k-points, spin-polarised): from 2.3 min (bands at 137 k-points) to 4.1 min (bands at 320 k-points) on 16 vCPUs (AMD EPYC), summing to 15 min.", "BoltzTraP2, band interpolation and Boltzmann transport, 3 runs (11 atoms): from 4 s (16 bands, 50 irreducible k-points) to 4 s (16 bands, 321 irreducible k-points) on 4 vCPUs (AMD EPYC), summing to 12 s.", "Together these used 4.0 vCPU-hours."]}}